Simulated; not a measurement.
{"formula": "Pb2CdUS6", "space_group": "R3", "property": "spin–orbit splittings at the band edges", "method": {"name": "r²SCAN with spin–orbit coupling", "program": "dft", "known_error": "In our tests on 11 semiconductors with no atom heavier than tellurium, r²SCAN's split-off energies were typically 5% under the measured ones (in Carrier and Wei, arXiv:cond-mat/0403409), while its gaps are usually too narrow, and its spin splittings have had only one test against measurement (Sakano et al., arXiv:1205.3005)."}, "notes": ["The bands, and so the gap, were made self-consistent with spin–orbit coupling, with no atom moved.", "Coordinates of k are in the reciprocal axes of the conventional cell.", "The remaining notes are on the crystal's structure and ground state.", "The ground state's two gaps alone don't show whether spin–orbit coupling has inverted the bands.", "Without spin–orbit coupling, the gap in r²SCAN+rVV10 of a compound of Pb, Bi or Po can be far wider than the real one, as it is in PbTe and Bi₂Te₃.", "With spin–orbit coupling a gap in r²SCAN+rVV10 is usually too narrow, unless the bands are inverted, so it needn't be nearer the real one than the gap without."], "values": {"r²SCAN_gap_without_the_coupling_eV": 1.1, "r²SCAN_gap_with_the_coupling_eV": 0.83, "valence_top_at": "near k = (0.08, 0.17, 0.17)", "conduction_bottom_at": "near k = (0.42, −0.25, 1.35)", "valence_spin_splitting_meV": 42, "conduction_spin_splitting_meV": 90}, "structure": {"cell": {"a": 7.066, "c": 17.575}, "sites": [["Pb", "3a", 0, 0, 0], ["Pb", "3a", 0, 0, 0.492], ["Cd", "3a", 0, 0, 0.2137], ["U", "3a", 0, 0, 0.705], ["S", "9b", 0.0007, 0.4043, 0.4483], ["S", "9b", 0.072, 0.7126, 0.2818]], "relaxed_in": "r²SCAN+rVV10", "starting_structure": "a calculated one from the Alexandria database"}, "ground_state": {"method": "r²SCAN+rVV10", "program": "dft", "energy_above_hull_meV_per_atom": 87, "magnetic_order": "none"}, "notes_on_the_results": {"notes": ["Without the coupling, neither edge is a threefold level that lies clear of the other bands, so no split-off energy is given.", "Spins at the valence edge: the band's two branches lie 42 meV apart. The edge is a valley away from the k-points at which time reversal makes them meet, so it has no linear coefficient. Of such points the band comes nearest to the edge at Γ, 42 meV lower, near which its branches part by 2αk, with α of 0.18 eV Å along [0 0 1] and 0.13 across it.", "Spins at the conduction edge: the band's two branches lie 90 meV apart. The edge is a valley away from the k-points at which time reversal makes them meet, so it has no linear coefficient. Of such points the band comes nearest to the edge at the zone-boundary point k = (0, 0.5, 1), 36 meV higher, near which its branches part by 2αk, with α of 0.25 eV Å roughly along [3 3 −1], 0.12 along [3 0 1], and 0.06 at right angles to both."]}, "run_times": {"this_property": ["r²SCAN single point, 2 runs (10 atoms): 19 s (50 k-points) and 23 s (162 k-points) on 4 vCPUs (Intel Xeon).", "r²SCAN single point with band energies, 3 runs (10 atoms, 50 k-points): from 9 s (bands at 30 k-points) to 47 s (bands at 69 k-points) on 4 vCPUs, summing to 97 s.", "r²SCAN+SOC single point with band energies (10 atoms, 50 k-points, with a search for the band edges over many further k-points): 26 s on 16 vCPUs (Intel Xeon).", "Together these used 16 vCPU-minutes."]}}